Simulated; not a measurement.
{"formula": "CsHoGeSe3", "space_group": "P2_1/m", "property": "effective masses", "method": {"name": "r²SCAN+rVV10 without spin–orbit coupling or phonons, as the bare bands' conductivity masses, averaged over each edge's carriers at 300 K", "program": "Our DFT code and BoltzTraP2 26.3.1", "known_error": "We have no test with 4f electrons in the core, and in our tests against HSE06 with spin–orbit coupling, r²SCAN's mean masses were 8% off for the electrons of 12 semiconductors and 13% off for the holes of nine, which were mostly too light."}, "notes": ["A carrier's mass is the harmonic mean over directions.", "The distance to the next band is the least at one k-point, among the states within 0.1 eV of the edge.", "Real 4f levels, which are left out, can lie within the gap, and then take the place of a band edge.", "Coordinates of k are in the reciprocal axes of the conventional cell.", "The remaining notes are on the crystal's structure and ground state.", "Ho is calculated as trivalent, with its 4f electrons held in the core, so their moment and levels are left out. Its PAW file is pslibrary's, regenerated with an added f projector that was set by agreement with VASP.", "The gap in r²SCAN+rVV10 is typically 20 to 30% too narrow, by our tests."], "values": {"electron_mass_mₑ": 0.44, "electron_masses_by_direction_mₑ": {"along b": 0.16, "at 4° from a": 2.2, "at 4° from the normal to the ab plane": 23}, "electron_density_of_states_mass_mₑ": 1.5, "effective_density_of_conduction_states_at_300_K_per_cm3": 4.4e+19, "conduction_bottom_at": "Γ", "distance_to_the_next_conduction_band_eV": 0.85, "hole_mass_mₑ": 0.91, "hole_masses_by_direction_mₑ": {"along b": 0.45, "along [101]": 0.99, "at 13° from [10−1]": 22}, "hole_density_of_states_mass_mₑ": 2.4, "effective_density_of_valence_states_at_300_K_per_cm3": 9.6e+19, "valence_top_at": "near k = (0.04, 0.1, −0.04)", "distance_to_the_next_valence_band_eV": 0.38}, "structure": {"cell": {"a": 9.061, "b": 4.02, "c": 11.381, "beta": 112.77}, "sites": [["Cs", "2e", 0.2307, 0.25, 0.2767], ["Ho", "2e", 0.631, 0.25, 0.1563], ["Ge", "2e", 0.1259, 0.25, 0.5578], ["Se", "2e", 0.1251, 0.25, 0.7722], ["Se", "2e", 0.603, 0.25, 0.9023], ["Se", "2e", 0.6759, 0.25, 0.4201]], "relaxed_in": "r²SCAN+rVV10", "starting_structure": "a calculated one from the Alexandria database"}, "ground_state": {"method": "r²SCAN+rVV10", "program": "our DFT code", "energy_above_hull_meV_per_atom": 19, "magnetic_order_without_4f_moments": "none"}, "run_times": {"this_property": ["Our DFT code, r²SCAN+rVV10 single point with band energies, 6 runs (12 atoms, 30 k-points): from 15 s (bands at 46 k-points) to 54 s (bands at 320 k-points) on 16 vCPUs, summing to 3.8 min.", "Our DFT code, r²SCAN+rVV10 single point with band energies (12 atoms, 30 k-points, bands at 1 k-point): 30 s on 4 vCPUs (Intel Xeon).", "BoltzTraP2, band interpolation and Boltzmann transport (12 atoms, 4 bands, 694 irreducible k-points): 19 s on 4 vCPUs (Intel Xeon).", "Together these used 64 vCPU-minutes."]}}